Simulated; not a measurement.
{"formula": "LaMg9Rh3", "space_group": "C2/m", "property": "optical response and colour of a metal", "method": {"name": "r²SCAN", "program": "dft", "known_error": "In our tests on 21 metals, its reflectance near 633 nm missed the measured one by 4 percentage points in the median, but by 19 to 28 in copper, TiN and AuAl₂, and in an earlier test by 38 in VN."}, "notes": ["The spectrum is that of independent particles, without local fields or spin–orbit coupling. The free electrons' damping isn't calculated, but taken as 0.1 eV. The transitions between bands are smeared by 0.1 eV, and their lifetimes, which would smooth peaks and dips, are left out.", "A reflectance is a flat surface's at normal incidence, and the colour is that of its mirror reflection in daylight. They and ε are means over polarisations. The film is free-standing and has that mean ε, and the sunlight is AM1.5G. The sphere is far smaller than the wavelength, and a value for a range is a mean over photon energy.", "r²SCAN misplaces the f levels of La, so the transitions from or to them are unreliable.", "The lowest plasmon is taken as the first energy at which ε₁ rises through zero with an ε₂ under 2, or under 5 if that zero is sharp. The strongest peak of energy loss can lie far higher. Over 8 eV ε₁ often grazes zero, so the plasmon can be many eV wide, and another zero could have counted. Its energy hasn't been tested against measurement."], "values": {"unscreened_plasma_energy_of_free_electrons_eV": 3.23, "least_unscreened_plasma_energy_over_polarisations_eV": 2.69, "polarisation_of_plasmon_and_onset": "in the direction in which the crystal conducts best", "lowest_plasmon_eV": 11.49, "interband_onset_eV": null, "reflectance_percent": {"450 nm": 59, "550 nm": 58, "633 nm": 62, "650 nm": 63}, "permittivity_at_633_nm": {"ε1": -7.8, "ε2": 15}, "interband_ε2": {"0.5 eV": 112, "0.75 eV": 63, "1 eV": 44, "1.25 eV": 27, "1.5 eV": 18, "2 eV": 15, "3 eV": 8.9, "5 eV": 4.4}, "plasmonic_quality_−ε1/ε2_at_633_nm": 0.52, "colour_CIELAB": {"L*": 81, "a*": 2, "b*": 1, "C*": 2}, "sunlight_absorbed_by_an_opaque_piece_percent": 33, "daylight_through_a_10_nm_film_percent": 29, "width_of_hyperbolic_range_eV": 0.0, "absorption_of_a_small_sphere_in_water_um2_per_um3": {"400 to 700 nm": 21, "700 to 1350 nm": 4.9}, "mean_interband_ε2_from_800_to_2500_nm": 47}, "structure": {"cell": {"a": 5.662, "b": 13.594, "c": 7.273, "beta": 112.75}, "sites": [["La", "2a", 0, 0, 0], ["Mg", "2d", 0, 0.5, 0.5], ["Mg", "8j", 0.1185, 0.3853, 0.2134], ["Mg", "8j", 0.1491, 0.1769, 0.3252], ["Rh", "2c", 0, 0, 0.5], ["Rh", "4e", 0.25, 0.25, 0]], "relaxed_in": "r²SCAN", "starting_structure": "a calculated one from the Alexandria database"}, "ground_state": {"method": "r²SCAN", "program": "dft", "energy_above_hull_meV_per_atom": 77, "magnetic_order": "none"}, "notes_on_the_results": {"notes": ["The free electrons' plasma energy is 3.23 eV (3.5 along b, 3.5 perpendicular to the ab plane and 2.7 along a). The plasmon is given for light polarised in the direction in which the crystal conducts best. With the transitions between bands, the lowest plasmon lies at 11.49 eV, where that polarisation's ε₁ rises through zero and ε₂, with the free electrons' part, is 0.80.", "For light polarised in the direction in which the crystal conducts best, the ε₂ of the transitions between bands is already over 1 at 0.3 eV, the lowest energy that is looked at, so no onset is given. A clear window, in which it stays under 1 just above the plasmon, is looked for only where the plasmon lies under 5 eV.", "At 633 nm, depending on the polarisation, the reflectance runs from 56 to 65%, a contrast of 9 points.", "The absorption of a small sphere of it in water has no strong, clear peak between 0.5 and 5 eV, but rises to 117 μm² per μm³ by 5 eV. The sphere's plasmon needs ε₁ near −3.5 and a small ε₂."]}, "run_times": {"this_property": ["r²SCAN single point with independent-particle optics (13 atoms, 240 k-points, 179 bands, k·p interpolation between the k-points): 82 s on 16 vCPUs (Intel Xeon)."]}}